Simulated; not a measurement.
{"formula": "Ca2VPt7P3", "space_group": "I-4m2", "property": "orbital make-up of the electronic states", "method": {"name": "r²SCAN, with Löwdin's projections of the states", "program": "our DFT code", "known_error": "In our tests on 61 crystals, our DFT code and VASP agreed within 0.05 eV on a centre and 1 point on a share nine times in ten, but another choice of orbitals often changes a share by 10 to 60% of itself, and typically moves a centre by 0.1 eV, or by 0.3 for an early metal's d and 0.7 for a metal's p."}, "notes": ["Our DFT code projects the states on free atoms' orbitals, made orthogonal by Löwdin's method, and our own script averages over energy, so counts and shares are approximate.", "A shell's centre is the mean energy of the middle 80% of its filled states, over all its element's atoms, and its marks are the means around their 10% and 90% points. Its count includes its share of the bonds, so a formally empty shell has one too.", "Energies are from the Fermi level, and states are counted down to −12 eV, or −17 for V 3d and P 3p. A shell may have gaps between its marks, so its centre is a mean and needn't be a level. Weight in a distant band can pull a mark far out, and the centre too.", "Densities of states are of both spins, and are converged to about 5%, except beside narrow peaks and in dips. Those at the Fermi level are averaged over about 0.1 eV, so beside a steep edge they take in its tail.", "The rest of the states lies in shells that aren't named, such as most elements' outer s, or in no orbital, as between the atoms. Most metals' empty p shells aren't projected on, so their neighbours' counts and shares take in part of that weight.", "The empty d shell of Ca is projected on for the shares, and not for the counts.", "The d shell of Ca is wide enough to take in part of the neighbours' states, so its weight at the Fermi level can be too high.", "These states are calculated without spin–orbit coupling, which would split Pt 5d.", "The remaining notes are on the crystal's structure and ground state.", "r²SCAN can give a metal moments that are too large, or that the real one lacks, and can choose the wrong order."], "caution": "The crystal's structure or ground state is in some doubt; see the notes after the results.", "structure": {"cell": {"a": 4.014, "c": 27.028}, "sites": [["Ca", "4e", 0, 0, 0.1665], ["V", "2a", 0, 0, 0], ["Pt", "2b", 0, 0, 0.5], ["Pt", "4e", 0, 0, 0.2933], ["Pt", "4f", 0, 0.5, 0.0714], ["Pt", "4f", 0, 0.5, 0.5729], ["P", "2c", 0, 0.5, 0.25], ["P", "4e", 0, 0, 0.3778]], "relaxed_in": "r²SCAN", "starting_structure": "a calculated one, made by putting other elements into a structure from the Materials Project or the Crystallography Open Database and relaxing it with the learned potential PET-OMat"}, "values": {"filled_shells": {"V 3d": {"electrons_per_atom": 3.7, "centre_eV": -2.11, "lower_mark_eV": -5.3, "upper_mark_eV": -0.3}, "Pt 5d": {"electrons_per_atom": 8.9, "centre_eV": -4.02, "lower_mark_eV": -6.4, "upper_mark_eV": -1.8}, "P 3p": {"electrons_per_atom": 3.9, "centre_eV": -5.01, "lower_mark_eV": -7.5, "upper_mark_eV": -1.0}}, "states_at_the_fermi_level_per_eV_per_atom": 0.39, "mean_states_per_eV_per_atom_in_ranges_from_the_fermi_level": {"−1.5 to 0 eV": 0.47, "−0.3 to 0 eV": 0.4, "0 to 0.3 eV": 0.42, "0 to 1.5 eV": 0.47}, "shares_at_the_fermi_level_percent": {"Pt 5d": 48, "V 3d": 19, "P 3p": 17, "Ca 3d": 6, "the rest": 11}, "states_at_the_fermi_level_per_eV_per_atom_of_its_element": {"Ca 3d": 0.15, "V 3d": 0.95, "Pt 5d": 0.35, "P 3p": 0.29}}, "ground_state": {"method": "r²SCAN", "program": "our DFT code", "energy_above_hull_meV_per_atom": 0, "magnetic_order": "antiferromagnetic", "kind_of_order_is_decided_in_this_method": false}, "notes_on_the_results": {"notes": ["Within 1.5 eV of the Fermi level the density of states, per eV and atom and averaged over about 0.1 eV, is highest (0.57) at −1.20 eV. Within 1.5 eV of the Fermi level it is lowest (0.36) at −0.85 eV.", "The remaining notes are on the crystal's structure and ground state.", "The magnetic order is undecided, since the lowest states are too close to rank with confidence."]}, "run_times": {"this_property": ["Our DFT code, r²SCAN single point with density of states, 2 runs (26 atoms, 243 k-points, 768-point k-mesh for the density of states, spin-polarised): 5.7 to 6.3 min each on 16 vCPUs (AMD EPYC).", "Of these, the runs added for the analysis of the shells (methods run: r²SCAN) used 1.7 vCPU-hours.", "Of these, the runs added for the analysis of the Fermi level (methods run: r²SCAN) used 91 vCPU-minutes.", "A calculation may also rest on runs that weren't added for it."]}}